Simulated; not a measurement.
{"formula": "Sr2NiAs2", "space_group": "C2/m", "property": "plasma frequency and Fermi velocity", "method": {"name": "r²SCAN", "program": "The DFT code and BoltzTraP2 26.3.1", "known_error": "In our tests on 28 metals, its plasma frequencies missed the measured ones by 13% in the median and were mostly too high, most of all in the magnets Fe and FeSn, at 1.7 and 2.6 times the measured."}, "notes": ["BoltzTraP2 interpolated the bands from 614 irreducible k-points. The sums over the Fermi surface are at 300 K, without spin–orbit coupling. The plasma frequency is Drude's, unscreened. All electrons are taken to have one mean free path λ, which isn't calculated. Correlations that make electrons heavier are left out."], "values": {"plasma_frequency_eV": 2.3, "rms_fermi_velocity_1e5_m_per_s": 3.11, "resistivity_times_mean_free_path_1e-16_ohm_m2": 32.4, "lowest_plasma_frequency_eV": 0.93, "highest_plasma_frequency_eV": 3.48, "resistivity_times_mean_free_path_along_best_axis_1e-16_ohm_m2": 16.6, "resistivity_times_mean_free_path_along_worst_axis_1e-16_ohm_m2": 130}, "structure": {"cell": {"a": 11.469, "b": 4.086, "c": 11.033, "beta": 108.99}, "sites": [["Sr", "4i", 0.0866, 0, 0.4007], ["Sr", "4i", 0.3079, 0, 0.8641], ["Ni", "4i", 0.4268, 0, 0.1811], ["As", "4i", 0.043, 0, 0.9033], ["As", "4i", 0.3472, 0, 0.3487]], "relaxed_in": "r²SCAN", "starting_structure": "a calculated one from the Alexandria database"}, "ground_state": {"method": "r²SCAN", "program": "dft", "energy_above_hull_meV_per_atom": 54, "magnetic_order": "none"}, "notes_on_the_results": {"notes": ["The plasma frequency is 3.48 eV along b, 1.69 at 19° from a and 0.93 at 19° from the normal to the ab plane, with a root mean square of 2.30. On their own k-mesh, these sums have 0.51 states per eV and atom at the Fermi level.", "The resistivity times λ is 16.6 × 10⁻¹⁶ Ω m² along b, 40.5 at 16° from a and 130 at 16° from the normal to the ab plane, with a harmonic mean of 32.4."]}, "run_times": {"this_property": ["r²SCAN single point with band energies, 5 runs (10 atoms, 180 k-points): from 13 s (bands at 85 k-points) to 32 s (bands at 320 k-points) on 16 vCPUs (AMD EPYC), summing to 2.0 min.", "BoltzTraP2, band interpolation and Boltzmann transport, 3 runs (10 atoms, 5 bands): from 3 s (85 irreducible k-points) to 3 s (614 irreducible k-points) on 4 vCPUs (AMD EPYC), summing to 9 s.", "Together these used 32 vCPU-minutes."]}}